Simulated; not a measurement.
{"formula": "YSb", "space_group": "Fm-3m", "property": "the elastic constants, and the bulk, shear and Young's moduli", "method": {"name": "small strains, starting from the crystal as relaxed in BEEF-vdW", "program": "VASP 6.6.1", "run_in": "BEEF-vdW", "as_run": ["VASP strained the relaxed crystal, in BEEF-vdW."], "in_general": "The cell is strained slightly along each independent direction, its atoms are relaxed, and the elastic constants are read from the stresses, in the ground state's own method and magnetic order. The moduli are Hill's means for a dense polycrystal at 0 K. They say how a perfect crystal gives at first, and nothing of when it yields or breaks. Our DFT code, VASP or ABINIT gives the forces and stresses, and our own scripts fit the constants to them. Outside our DFT code they also relax the atoms, and they correct VASP's stress for its cutoff."}, "notes": ["VASP strained the relaxed crystal, in BEEF-vdW."], "structure": {"cell": {"a": 6.232}, "sites": [["Y", "4a", 0, 0, 0], ["Sb", "4b", 0.5, 0.5, 0.5]], "relaxed_in": "BEEF-vdW", "starting_structure": "a measured one from the Crystallography Open Database"}, "values": {"bulk_modulus_in_GPa": 58, "shear_modulus_in_GPa": 36, "Young's_modulus_in_GPa": 88}, "notes_on_the_results": {"notes": ["Elastic constants in GPa (atoms relaxed under strains of about 2%): C₁₁ = 142, C₁₂ = 15.7, C₄₄ = 23.7.", "A polycrystal, by Hill's mean: bulk modulus 57.8 GPa, shear modulus 35.5 GPa, Young's modulus 88.5 GPa, Poisson's ratio 0.24."]}, "run_times": {"this_calculation": ["The learned potential PET-OMat, finite-difference Hessian to precondition DFT's relaxation, 2 runs (2 atoms): 1 s each on 4 vCPUs (AMD EPYC).", "VASP, BEEF-vdW relaxation in a fixed cell for the elastic constants, 2 runs (2 atoms, 19×19×19 k-mesh, 1 step): 3.0 to 3.2 min each on 16 vCPUs.", "Together these used 1.7 vCPU-hours."]}}